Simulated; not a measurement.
{"formula": "SiS2", "space_group": "P2_1/c", "property": "point defect", "of": {"defect": "Si on S's site", "site": ["S", "4e", 0.2286, 0.6065, 0.5115]}, "method": {"name": "DD-RSH-CAM supercell at one k-point, with the atoms held where r²SCAN+rVV10 left them after a search in PBEsol, and corrected for its size", "program": "VASP 6.6.1, with our DFT code for the band gap and the permittivities, and pydefect 0.10.1 for the correction", "known_error": "This sort of defect wasn't checked systematically, but donors' levels deeper than 0.1 eV were 0.4 eV from measured ones on average, and anion vacancies' 0.2 eV."}, "notes": ["Charges from +4 to −2 were calculated, in a supercell of 48 atoms whose images lie 10.8 Å apart. There, at one mean-value k-point, away from Γ, VASP relaxed 22 defect structures with PBEsol, and then, with r²SCAN+rVV10, the best at each charge that the defect held. A relaxation stops, often at its first step in the second functional, once it is predicted to gain under 4 meV more in the first or 8 meV in the second, and that gain is counted. One that runs out of steps may have up to 50 meV left. The size correction (after Kumagai and Oba) uses a static permittivity of 4.1 to 6.7 by axis. Of two sites it is on the one that is lowest at a charge of −2, by 0.04 eV in PBEsol. Its other charges were started only there, and on another site its levels may differ.", "The remaining notes are on the crystal's structure and ground state.", "The gap in r²SCAN+rVV10 is typically 20 to 30% too narrow, by our tests."], "caution": "Some of these results are doubtful; see the notes after them.", "structure": {"cell": {"a": 6.192, "b": 7.814, "c": 5.843, "beta": 103.78}, "sites": [["Si", "4e", 0.1223, 0.1352, 0.1171], ["S", "4e", 0.2286, 0.6065, 0.5115], ["S", "4e", 0.2521, 0.1412, 0.4903]], "relaxed_in": "r²SCAN+rVV10", "starting_structure": "a calculated one from the Materials Project"}, "values": {"host_band_gap_eV": 4.95, "stable_charges": [4, 3, 2, 1, 0, -1, -2], "further_charges_may_be_stable": true, "transition_levels": [{"charges": "+4/+3", "above_valence_band_eV": 0.64, "below_conduction_band_eV": 4.32}, {"charges": "+3/+2", "above_valence_band_eV": 0.64, "below_conduction_band_eV": 4.31}, {"charges": "+2/+1", "above_valence_band_eV": 1.33, "below_conduction_band_eV": 3.63}, {"charges": "+1/0", "above_valence_band_eV": 1.92, "below_conduction_band_eV": 3.03}, {"charges": "0/-1", "above_valence_band_eV": 3.33, "below_conduction_band_eV": 1.63}, {"charges": "-1/-2", "above_valence_band_eV": 4.83, "below_conduction_band_eV": 0.13}]}, "ground_state": {"method": "r²SCAN+rVV10", "program": "our DFT code", "energy_above_hull_meV_per_atom": 0, "magnetic_order": "none"}, "notes_on_the_results": {"notes": ["VASP then ran DD-RSH-CAM on seven of the defect's structures and on the perfect cell, with the atoms held. Those are the states that were stable in r²SCAN or might become so, and the hybrid hasn't tested any other charge. The valence-band top is the perfect cell's highest level, moved by r²SCAN's step from its k-point to the true top, and the gap of 5.0 eV is DD-RSH-CAM's by our DFT code. DD-RSH-CAM's share of exact exchange falls from 100% at short range to 23% at long range, which is the inverse of the crystal's electronic permittivity, and is half way between at 0.4 Å.", "As the Fermi level rises through the gap, the defect's charge goes from +4 to +3, then +2, then +1, then 0, then −1, then −2. (+4/+3) lies 0.64 eV above the valence-band top and 4.32 eV below the conduction-band bottom. (+3/+2) lies 0.64 eV above the valence-band top and 4.31 eV below the conduction-band bottom. (+2/+1) lies 1.33 eV above the valence-band top and 3.63 eV below the conduction-band bottom. (+1/0) lies 1.92 eV above the valence-band top and 3.03 eV below the conduction-band bottom. (0/−1) lies 3.33 eV above the valence-band top and 1.63 eV below the conduction-band bottom. (−1/−2) lies 4.83 eV above the valence-band top and 0.13 eV below the conduction-band bottom.", "Counting from the valence-band top, the study from r²SCAN+rVV10's energies, in HSE06's gap of 4.1 eV, has (+4/+3) at 0.01 eV; (+3/+2) at 0.27 eV; (+2/+1) at 0.66 eV; (+1/0) at 1.48 eV; (0/−1) at 2.70 eV. That puts (+4/+3) 4.07 eV, (+3/+2) 3.81 eV, (+2/+1) 3.42 eV, (+1/0) 2.60 eV and (0/−1) 1.38 eV below HSE06's conduction-band bottom.", "At a charge of −2, it has 2 Si at 2.25 Å, where S had 2 Si at 2.14 Å, and lies 0.4 Å off the site. At a charge of −1, with one unpaired electron and 65% of the atoms' spin on one Si, it has 2 Si at 2.32 Å, where S had 2 Si at 2.14 Å, and lies 0.4 Å off the site. At a charge of 0, it has 2 Si at 2.41 to 2.43 Å and 1 S at 2.56 Å, where S had 2 Si at 2.14 Å, and lies 1.0 Å off the site. At a charge of +1, with one unpaired electron and 52% of the atoms' spin on one Si, it has 2 Si at 2.38 to 2.40 Å and 1 S at 2.39 Å, where S had 2 Si at 2.14 Å, and lies 1.1 Å off the site. At a charge of +2, it has 1 Si at 2.37 Å and 2 S at 2.42 Å, where S had 2 Si at 2.14 Å (of which 1 Si is now 4.39 Å away), and lies 1.4 Å off the site, and one Si atom has moved 1.1 Å away from the defect's site.", "That near the conduction-band bottom, and at so high a charge, (−1/−2) may not lie in the gap at all, given the error of the correction for the cell's size.", "No charge more positive than +4 was calculated, though it may reach one, so a level may be missing. Only the nearest neighbours are listed, so longer bonds may be left out.", "The charge +3 is stable by only 0.01 eV, which is within this method's error, so it may not be stable at all."]}, "run_times": {"this_property": ["Our DFT code, r²SCAN DFPT permittivity and Born charges with their ground state (12 atoms, 36 k-points, further k-points of its own for the field's response): 23 s on 4 vCPUs (AMD EPYC 9R45).", "Our DFT code, RPA@r²SCAN dielectric matrix at one q-point with its ground state (12 atoms, 3 k-points, 1,146 empty bands, 150 eV screening cutoff): 27 s on 16 vCPUs (Intel Xeon).", "Our DFT code, DD-RSH-CAM single point (12 atoms, 20 k-points): 23 s on 16 vCPUs (AMD EPYC).", "Our DFT code, DD-RSH-CAM's screened stand-in single point with band energies (12 atoms, 20 k-points, bands at 5 k-points): 2.2 min on 16 vCPUs (Intel Xeon).", "Our DFT code, r²SCAN single point, 2 runs (12 atoms): 7 s (36 k-points) and 8 s (150 k-points) on 4 vCPUs.", "Our DFT code, r²SCAN single point with band energies, 3 runs (12 atoms): from 8 s (36 k-points, bands at 20 k-points) to 20 s (36 k-points, bands at 109 k-points) on 4 vCPUs (Intel Xeon), summing to 38 s.", "Our DFT code, HSE06 single point with band energies (12 atoms, 20 k-points, bands at 5 k-points): 48 s on 16 vCPUs (AMD EPYC).", "Our DFT code, r²SCAN DFPT Γ-point phonons, permittivity and Born charges with their ground state (12 atoms, 36 k-points, further k-points of its own for the field's response): 50 s on 4 vCPUs (Intel Xeon 6975P-C).", "pydefect, finite-size charge corrections, 33 runs: 2 to 3 s each on 4 vCPUs, summing to 74 s.", "Its runs, timed or not, include those on the perfect crystal, and the semilocal search for the defect's structures."]}}